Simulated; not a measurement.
{"material": "amorphous Si₀.₉Be₀.₁O₁.₉ on 4H-SiC", "family": "amorphous insulators on GaN and silicon carbide", "design": {"channel": "4H-SiC", "host": "Si", "guest": "Be", "share": 0.1, "nitrogen": 0}, "what": "one periodic stack of amorphous Si₀.₉Be₀.₁O₁.₉ and 4H-SiC(0001), with two interfaces", "formula": "Be4C120H24O84Si154", "method": "Quenched from the melt with the learned potential PET-MAD, and partly relaxed in r²SCAN with the channel's inner planes held. The barriers use this stack's line-up, HSE06 edges for the channel, and dielectric-dependent PBE0 edges for the vibrating glass. The channel is two mirrored halves, whose backs are capped with hydrogen and face each other across a gap.", "check_against_measurements": {"summary": "Barriers for holes were compared with 18 photoemission values from three groups, mostly of simple oxides on GaN. A change of insulator within one group's values was 0.63 eV off, against 1.03 eV for predicting no change, but among the metal oxides alone it was hardly better than predicting no change. Barriers for electrons failed the same check (1.6 eV off, no better than no change), and oxynitrides, the interface's own dipole and the other properties are unchecked.", "properties": {"barrier for holes": {"bar": "missed, with an error in a change of 0.63 eV, where 0.5 was allowed and predicting no change gives 1.03", "least_change_taken_as_resolved": "0.65 eV"}}, "failed": {"barrier for electrons": "an error in a change of 1.63 eV, against a bar of 0.50 and 1.60 for predicting no change"}}, "known_limit": "Against 12 measured cases on GaN and SiC, ten of this method's conduction edges were within about 0.8 eV, as often high as low. MgO's was about 3 eV too low, and that of an oxide of Al and Ti 1.5 eV too high. So a change in the barrier for electrons between insulators was no better than predicting none.", "caveats": ["By our own rule, a cell is partly crystallised if its cations' strongest Bragg peak is over half a perfect crystal's. Glassy ones have 0.15 to 0.4 of it, and some lie between.", "The hybrid's gaps of these glasses can miss those of real films by about 2 eV either way. Silica's is 9.9 eV against a measured 8.9 (Afanas'ev and Stesmans, 2000), and MgO's barriers on GaN are 2.3 eV for holes and 0.1 for electrons, against a measured 1.2 and 2.8 (Supardan and colleagues, 2019)."], "against_photoemission": "This very pair wasn't compared. In the check's SiO₂ on 4H-SiC, the insulator's conduction edge over the channel's valence edge is 0.13 eV above one group's measured value, and the barrier for holes is 0.88 eV above one group's measured value. This design may miss by another amount.", "quench_ps": 13.8, "partly_crystallised": false, "strongest_bragg_peak_of_the_cations": 0.23, "barriers_ev": {"electrons": 3.115, "holes": 3.265}, "r2scan_gap_at_one_k_point_ev": 2.316, "largest_force_left_ev_angstrom": 0.062, "structure_from_learned_potential": {"lattice_angstrom": [[9.228, 5.328, 0.0], [-9.228, 5.328, 0.0], [0.0, 0.0, 46.997]], "sites_fractional": [["Si", 0.9993, 0.5007, 0.5842], ["Si", 0.1748, 0.8431, 0.5863], ["Si", 0.004, 0.0068, 0.5839], ["Si", 0.1624, 0.3324, 0.5844], ["Si", 0.3497, 0.6795, 0.586], ["Si", 0.3382, 0.1774, 0.5827], ["Si", 0.505, 0.5055, 0.5814], ["Si", 0.6723, 0.8358, 0.581], ["Si", 0.5063, 0.0051, 0.5814], ["Si", 0.6688, 0.3373, 0.5811], ["Si", 0.8351, 0.6702, 0.5823], ["Si", 0.8337, 0.171, 0.5802], ["C", 0.1727, 0.6718, 0.5739], ["C", 0.3372, 0.0067, 0.5707], ["C", 0.1687, 0.171, 0.5697], ["C", 0.3332, 0.503, 0.5721], ["C", 0.5064, 0.8385, 0.5686], ["C", 0.5038, 0.3387, 0.5689], ["C", 0.6707, 0.6703, 0.5675], ["C", 0.8375, 0.0043, 0.5696], ["C", 0.6679, 0.171, 0.5677], ["C", 0.8373, 0.5051, 0.5693], ["C", 0.0054, 0.8387, 0.5717], ["C", 0.0028, 0.3383, 0.5691], ["Si", 0.1679, 0.6677, 0.531], ["Si", 0.3333, 0.0009, 0.5299], ["Si", 0.1667, 0.1674, 0.5296], ["Si", 0.3325, 0.5007, 0.5304], ["Si", 0.5007, 0.8336, 0.529], ["Si", 0.5005, 0.334, 0.529], ["Si", 0.6673, 0.667, 0.5285], ["Si", 0.8342, 0.0005, 0.5292], ["Si", 0.6665, 0.1671, 0.5285], ["Si", 0.8342, 0.5009, 0.5293], ["Si", 0.0014, 0.8345, 0.5303], ["Si", 0.001, 0.3347, 0.5293], ["C", 0.1667, 0.5, 0.5163], ["C", 0.3333, 0.8333, 0.5163], ["C", 0.1667, 1.0, 0.5163], ["C", 0.3333, 0.3333, 0.5163], ["C", 0.5, 0.6667, 0.5163], ["C", 0.5, 0.1667, 0.5163], ["C", 0.6667, 0.5, 0.5163], ["C", 0.8333, 0.8333, 0.5163], ["C", 0.6667, 1.0, 0.5163], ["C", 0.8333, 0.3333, 0.5163], ["C", 0.0, 0.6667, 0.5163], ["C", 0.0, 0.1667, 0.5163], ["Si", 0.1667, 0.5, 0.476], ["Si", 0.3333, 0.8333, 0.476], ["Si", 0.1667, 1.0, 0.476], ["Si", 0.3333, 0.3333, 0.476], ["Si", 0.5, 0.6667, 0.476], ["Si", 0.5, 0.1667, 0.476], ["Si", 0.6667, 0.5, 0.476], ["Si", 0.8333, 0.8333, 0.476], ["Si", 0.6667, 1.0, 0.476], ["Si", 0.8333, 0.3333, 0.476], ["Si", 0.0, 0.6667, 0.476], ["Si", 0.0, 0.1667, 0.476], ["C", 0.1667, 0.6667, 0.4625], ["C", 0.3333, 0.0, 0.4625], ["C", 0.1667, 0.1667, 0.4625], ["C", 0.3333, 0.5, 0.4625], ["C", 0.5, 0.8333, 0.4625], ["C", 0.5, 0.3333, 0.4625], ["C", 0.6667, 0.6667, 0.4625], ["C", 0.8333, 0.0, 0.4625], ["C", 0.6667, 0.1667, 0.4625], ["C", 0.8333, 0.5, 0.4625], ["C", 0.0, 0.8333, 0.4625], ["C", 0.0, 0.3333, 0.4625], ["Si", 0.1667, 0.6667, 0.4224], ["Si", 0.3333, 0.0, 0.4224], ["Si", 0.1667, 0.1667, 0.4224], ["Si", 0.3333, 0.5, 0.4224], ["Si", 0.5, 0.8333, 0.4224], ["Si", 0.5, 0.3333, 0.4224], ["Si", 0.6667, 0.6667, 0.4224], ["Si", 0.8333, 0.0, 0.4224], ["Si", 0.6667, 0.1667, 0.4224], ["Si", 0.8333, 0.5, 0.4224], ["Si", 0.0, 0.8333, 0.4224], ["Si", 0.0, 0.3333, 0.4224], ["C", 1.0, 0.5, 0.4091], ["C", 0.1667, 0.8333, 0.4091], ["C", 0.0, 0.0, 0.4091], ["C", 0.1667, 0.3333, 0.4091], ["C", 0.3333, 0.6667, 0.4091], ["C", 0.3333, 0.1667, 0.4091], ["C", 0.5, 0.5, 0.4091], ["C", 0.6667, 0.8333, 0.4091], ["C", 0.5, 1.0, 0.4091], ["C", 0.6667, 0.3333, 0.4091], ["C", 0.8333, 0.6667, 0.4091], ["C", 0.8333, 0.1667, 0.4091], ["Si", 1.0, 0.5, 0.3688], ["Si", 0.1667, 0.8333, 0.3688], ["Si", 0.0, 0.0, 0.3688], ["Si", 0.1667, 0.3333, 0.3688], ["Si", 0.3333, 0.6667, 0.3688], ["Si", 0.3333, 0.1667, 0.3688], ["Si", 0.5, 0.5, 0.3688], ["Si", 0.6667, 0.8333, 0.3688], ["Si", 0.5, 1.0, 0.3688], ["Si", 0.6667, 0.3333, 0.3688], ["Si", 0.8333, 0.6667, 0.3688], ["Si", 0.8333, 0.1667, 0.3688], ["C", 0.1667, 0.6667, 0.3554], ["C", 0.3333, 0.0, 0.3554], ["C", 0.1667, 0.1667, 0.3554], ["C", 0.3333, 0.5, 0.3554], ["C", 0.5, 0.8333, 0.3554], ["C", 0.5, 0.3333, 0.3554], ["C", 0.6667, 0.6667, 0.3554], ["C", 0.8333, 0.0, 0.3554], ["C", 0.6667, 0.1667, 0.3554], ["C", 0.8333, 0.5, 0.3554], ["C", 0.0, 0.8333, 0.3554], ["C", 0.0, 0.3333, 0.3554], ["H", 0.1667, 0.6667, 0.3326], ["H", 0.3333, 0.0, 0.3326], ["H", 0.1667, 0.1667, 0.3326], ["H", 0.3333, 0.5, 0.3326], ["H", 0.5, 0.8333, 0.3326], ["H", 0.5, 0.3333, 0.3326], ["H", 0.6667, 0.6667, 0.3326], ["H", 0.8333, 0.0, 0.3326], ["H", 0.6667, 0.1667, 0.3326], ["H", 0.8333, 0.5, 0.3326], ["H", 0.0, 0.8333, 0.3326], ["H", 0.0, 0.3333, 0.3326], ["Si", 0.0053, 0.5032, 0.9989], ["Si", 0.1604, 0.8332, 0.0], ["Si", 0.9967, 0.0009, 0.0006], ["Si", 0.1653, 0.337, 0.9997], ["Si", 0.3348, 0.6694, 0.001], ["Si", 0.3323, 0.1708, 0.9974], ["Si", 0.5003, 0.5013, 0.0021], ["Si", 0.6651, 0.8361, 0.0011], ["Si", 0.4927, 0.0012, 0.9982], ["Si", 0.6683, 0.3353, 0.9964], ["Si", 0.8306, 0.6692, 0.0026], ["Si", 0.8263, 0.1653, 0.9992], ["C", 0.1672, 0.6704, 0.0135], ["C", 0.3267, 0.0018, 0.0123], ["C", 0.1651, 0.1691, 0.0118], ["C", 0.3327, 0.5007, 0.0142], ["C", 0.4994, 0.8371, 0.013], ["C", 0.5003, 0.3331, 0.0122], ["C", 0.6659, 0.6691, 0.015], ["C", 0.8318, 0.0016, 0.0134], ["C", 0.6617, 0.1677, 0.0124], ["C", 0.8356, 0.5027, 0.0115], ["C", 0.9967, 0.8346, 0.0145], ["C", 0.9969, 0.3335, 0.0128], ["Si", 0.1667, 0.6674, 0.0536], ["Si", 0.3323, 0.0008, 0.0529], ["Si", 0.1668, 0.1674, 0.053], ["Si", 0.333, 0.4998, 0.0539], ["Si", 0.4999, 0.8344, 0.0534], ["Si", 0.5, 0.3321, 0.0529], ["Si", 0.6667, 0.6672, 0.0546], ["Si", 0.8331, 0.0005, 0.0537], ["Si", 0.6655, 0.167, 0.0527], ["Si", 0.8337, 0.4998, 0.053], ["Si", 0.9995, 0.8335, 0.0543], ["Si", 0.9992, 0.3333, 0.0532], ["C", 0.1667, 0.5, 0.0669], ["C", 0.3333, 0.8333, 0.0669], ["C", 0.1667, 1.0, 0.0669], ["C", 0.3333, 0.3333, 0.0669], ["C", 0.5, 0.6667, 0.0669], ["C", 0.5, 0.1667, 0.0669], ["C", 0.6667, 0.5, 0.0669], ["C", 0.8333, 0.8333, 0.0669], ["C", 0.6667, 1.0, 0.0669], ["C", 0.8333, 0.3333, 0.0669], ["C", 0.0, 0.6667, 0.0669], ["C", 0.0, 0.1667, 0.0669], ["Si", 0.1667, 0.5, 0.1072], ["Si", 0.3333, 0.8333, 0.1072], ["Si", 0.1667, 1.0, 0.1072], ["Si", 0.3333, 0.3333, 0.1072], ["Si", 0.5, 0.6667, 0.1072], ["Si", 0.5, 0.1667, 0.1072], ["Si", 0.6667, 0.5, 0.1072], ["Si", 0.8333, 0.8333, 0.1072], ["Si", 0.6667, 1.0, 0.1072], ["Si", 0.8333, 0.3333, 0.1072], ["Si", 0.0, 0.6667, 0.1072], ["Si", 0.0, 0.1667, 0.1072], ["C", 0.1667, 0.6667, 0.1206], ["C", 0.3333, 0.0, 0.1206], ["C", 0.1667, 0.1667, 0.1206], ["C", 0.3333, 0.5, 0.1206], ["C", 0.5, 0.8333, 0.1206], ["C", 0.5, 0.3333, 0.1206], ["C", 0.6667, 0.6667, 0.1206], ["C", 0.8333, 0.0, 0.1206], ["C", 0.6667, 0.1667, 0.1206], ["C", 0.8333, 0.5, 0.1206], ["C", 0.0, 0.8333, 0.1206], ["C", 0.0, 0.3333, 0.1206], ["Si", 0.1667, 0.6667, 0.1607], ["Si", 0.3333, 0.0, 0.1607], ["Si", 0.1667, 0.1667, 0.1607], ["Si", 0.3333, 0.5, 0.1607], ["Si", 0.5, 0.8333, 0.1607], ["Si", 0.5, 0.3333, 0.1607], ["Si", 0.6667, 0.6667, 0.1607], ["Si", 0.8333, 0.0, 0.1607], ["Si", 0.6667, 0.1667, 0.1607], ["Si", 0.8333, 0.5, 0.1607], ["Si", 0.0, 0.8333, 0.1607], ["Si", 0.0, 0.3333, 0.1607], ["C", 1.0, 0.5, 0.174], ["C", 0.1667, 0.8333, 0.174], ["C", 0.0, 0.0, 0.174], ["C", 0.1667, 0.3333, 0.174], ["C", 0.3333, 0.6667, 0.174], ["C", 0.3333, 0.1667, 0.174], ["C", 0.5, 0.5, 0.174], ["C", 0.6667, 0.8333, 0.174], ["C", 0.5, 1.0, 0.174], ["C", 0.6667, 0.3333, 0.174], ["C", 0.8333, 0.6667, 0.174], ["C", 0.8333, 0.1667, 0.174], ["Si", 1.0, 0.5, 0.2143], ["Si", 0.1667, 0.8333, 0.2143], ["Si", 0.0, 0.0, 0.2143], ["Si", 0.1667, 0.3333, 0.2143], ["Si", 0.3333, 0.6667, 0.2143], ["Si", 0.3333, 0.1667, 0.2143], ["Si", 0.5, 0.5, 0.2143], ["Si", 0.6667, 0.8333, 0.2143], ["Si", 0.5, 1.0, 0.2143], ["Si", 0.6667, 0.3333, 0.2143], ["Si", 0.8333, 0.6667, 0.2143], ["Si", 0.8333, 0.1667, 0.2143], ["C", 0.1667, 0.6667, 0.2277], ["C", 0.3333, 0.0, 0.2277], ["C", 0.1667, 0.1667, 0.2277], ["C", 0.3333, 0.5, 0.2277], ["C", 0.5, 0.8333, 0.2277], ["C", 0.5, 0.3333, 0.2277], ["C", 0.6667, 0.6667, 0.2277], ["C", 0.8333, 0.0, 0.2277], ["C", 0.6667, 0.1667, 0.2277], ["C", 0.8333, 0.5, 0.2277], ["C", 0.0, 0.8333, 0.2277], ["C", 0.0, 0.3333, 0.2277], ["H", 0.1667, 0.6667, 0.2505], ["H", 0.3333, 0.0, 0.2505], ["H", 0.1667, 0.1667, 0.2505], ["H", 0.3333, 0.5, 0.2505], ["H", 0.5, 0.8333, 0.2505], ["H", 0.5, 0.3333, 0.2505], ["H", 0.6667, 0.6667, 0.2505], ["H", 0.8333, 0.0, 0.2505], ["H", 0.6667, 0.1667, 0.2505], ["H", 0.8333, 0.5, 0.2505], ["H", 0.0, 0.8333, 0.2505], ["H", 0.0, 0.3333, 0.2505], ["O", 0.3657, 0.8408, 0.6605], ["Si", 0.6689, 0.6688, 0.6289], ["O", 0.3556, 0.0589, 0.9169], ["O", 0.9928, 0.9782, 0.9655], ["O", 0.6534, 0.2427, 0.7459], ["O", 0.5706, 0.5372, 0.8717], ["O", 0.9048, 0.1734, 0.8096], ["O", 0.7812, 0.2664, 0.6613], ["O", 0.0909, 0.9972, 0.7108], ["O", 0.8907, 0.0959, 0.9182], ["O", 0.7418, 0.9408, 0.7828], ["O", 0.6281, 0.6476, 0.9201], ["O", 0.6208, 0.0615, 0.8207], ["Si", 0.3271, 0.1927, 0.9279], ["O", 0.0716, 0.2869, 0.8809], ["Si", 0.9976, 0.3701, 0.8655], ["O", 0.8312, 0.2549, 0.8566], ["O", 0.5168, 0.0002, 0.6159], ["Si", 0.1169, 0.862, 0.7096], ["O", 0.7564, 0.1271, 0.7062], ["O", 0.1684, 0.1557, 0.9167], ["Si", 0.185, 0.5111, 0.952], ["O", 0.8488, 0.731, 0.8672], ["O", 0.6792, 0.3303, 0.6159], ["Si", 0.7729, 0.1155, 0.6724], ["Si", 0.017, 0.8966, 0.7884], ["Si", 0.3536, 0.2168, 0.6509], ["O", 0.74, 0.52, 0.7423], ["O", 0.528, 0.5264, 0.6157], ["O", 0.7196, 0.4663, 0.9102], ["O", 0.4949, 0.5304, 0.7069], ["Si", 0.9775, 0.8597, 0.8839], ["Si", 0.2842, 0.8793, 0.7618], ["O", 0.3286, 0.7524, 0.7632], ["Be", 0.1553, 0.1504, 0.7009], ["O", 0.4504, 0.3249, 0.7396], ["O", 0.2657, 0.9007, 0.7278], ["Si", 0.893, 0.0925, 0.7798], ["O", 0.8467, 0.7705, 0.7858], ["Si", 0.2581, 0.9016, 0.6537], ["O", 0.3315, 0.1849, 0.9626], ["Si", 0.207, 0.6209, 0.8932], ["O", 0.1739, 0.3622, 0.9649], ["Si", 0.1734, 0.8601, 0.8386], ["O", 0.3128, 0.6006, 0.8064], ["O", 0.8818, 0.1928, 0.7545], ["Si", 0.7847, 0.203, 0.8239], ["Si", 0.5886, 0.4912, 0.9042], ["O", 0.7251, 0.5158, 0.8326], ["Si", 0.7975, 0.2449, 0.7322], ["O", 0.0205, 0.0472, 0.7782], ["Si", 0.0314, 0.1447, 0.8993], ["O", 0.4637, 0.9899, 0.965], ["O", 0.8239, 0.6946, 0.9644], ["Si", 0.6066, 0.3664, 0.7527], ["O", 0.3263, 0.5018, 0.752], ["O", 0.9628, 0.4677, 0.6188], ["O", 0.4033, 0.0105, 0.7829], ["O", 0.2999, 0.6364, 0.8638], ["Be", 0.4875, 0.0328, 0.9342], ["O", 0.0402, 0.512, 0.9645], ["O", 0.0816, 0.4316, 0.835], ["O", 0.0068, 0.0247, 0.6188], ["Si", 0.5889, 0.5107, 0.6823], ["Si", 0.4965, 0.8761, 0.6389], ["O", 0.0747, 0.9106, 0.8214], ["Si", 0.3784, 0.6366, 0.7743], ["O", 0.1368, 0.879, 0.8728], ["O", 0.6642, 0.8169, 0.9661], ["O", 0.8272, 0.1848, 0.6145], ["O", 0.4379, 0.35, 0.9147], ["O", 0.2251, 0.2982, 0.7131], ["Si", 0.471, 0.0645, 0.8152], ["O", 0.9854, 0.0097, 0.8773], ["O", 0.9816, 0.8294, 0.9179], ["Si", 0.6998, 0.6324, 0.8497], ["O", 0.6249, 0.0645, 0.9202], ["Si", 0.8471, 0.5397, 0.7165], ["O", 0.3455, 0.2119, 0.6166], ["O", 0.0379, 0.5196, 0.8825], ["O", 0.1465, 0.7036, 0.829], ["O", 0.7382, 0.5089, 0.6892], ["Si", 0.7008, 0.7801, 0.7937], ["Be", 0.2597, 0.9151, 0.8997], ["O", 0.6826, 0.3484, 0.9626], ["O", 0.118, 0.8181, 0.9652], ["O", 0.9313, 0.1338, 0.6633], ["O", 0.5933, 0.4039, 0.785], ["O", 0.6718, 0.7337, 0.8274], ["Si", 0.6542, 0.3737, 0.8135], ["O", 0.8136, 0.6694, 0.6171], ["Si", 0.6509, 0.671, 0.9532], ["O", 0.4021, 0.7196, 0.6196], ["Si", 0.815, 0.3195, 0.6291], ["O", 0.6777, 0.8178, 0.6161], ["O", 0.3586, 0.0748, 0.6599], ["O", 0.346, 0.9647, 0.8377], ["Si", 0.9883, 0.837, 0.9518], ["O", 0.6453, 0.6552, 0.6623], ["O", 0.1291, 0.832, 0.6758], ["O", 0.4806, 0.3611, 0.6648], ["Si", 0.0559, 0.1624, 0.6403], ["O", 0.192, 0.8643, 0.621], ["O", 0.3241, 0.6519, 0.9665], ["Si", 0.7886, 0.1567, 0.931], ["O", 0.8118, 0.1444, 0.9656], ["O", 0.1239, 0.8515, 0.7724], ["Be", 0.7578, 0.3847, 0.9319], ["O", 0.6431, 0.9643, 0.6589], ["O", 0.1317, 0.3059, 0.6193], ["Si", 0.3687, 0.4135, 0.7288], ["O", 0.7789, 0.333, 0.8068], ["O", 0.9832, 0.7015, 0.7183], ["O", 0.5496, 0.6868, 0.7769], ["O", 0.1891, 0.1824, 0.6618], ["O", 0.2558, 0.7776, 0.9054], ["O", 0.891, 0.4117, 0.7195], ["O", 0.8536, 0.3229, 0.9231], ["Si", 0.2151, 0.5953, 0.8332], ["O", 0.5117, 0.2274, 0.8249], ["O", 0.2202, 0.5246, 0.9188], ["O", 0.5265, 0.5244, 0.9676]]}, "structure_after_r2scan": {"lattice_angstrom": [[9.228, 5.328, 0.0], [-9.228, 5.328, 0.0], [0.0, 0.0, 46.997]], "sites_fractional": [["Si", 0.9979, 0.4971, 0.5844], ["Si", 0.1731, 0.8386, 0.5864], ["Si", 0.0028, 0.0034, 0.5838], ["Si", 0.1616, 0.3289, 0.5845], ["Si", 0.3477, 0.6758, 0.5858], ["Si", 0.3369, 0.1727, 0.5828], ["Si", 0.5033, 0.5017, 0.5817], ["Si", 0.6708, 0.8321, 0.5815], ["Si", 0.5051, 0.0018, 0.5817], ["Si", 0.6679, 0.334, 0.5815], ["Si", 0.8338, 0.667, 0.5826], ["Si", 0.8327, 0.1677, 0.5804], ["C", 0.1711, 0.6683, 0.5738], ["C", 0.3359, 0.0031, 0.5708], ["C", 0.1682, 0.1679, 0.5698], ["C", 0.3321, 0.5, 0.5722], ["C", 0.5056, 0.8358, 0.5687], ["C", 0.5025, 0.3354, 0.5692], ["C", 0.6693, 0.6672, 0.5678], ["C", 0.836, 0.001, 0.5698], ["C", 0.6668, 0.1678, 0.5679], ["C", 0.8362, 0.5025, 0.5695], ["C", 0.0042, 0.8355, 0.5718], ["C", 0.0021, 0.3353, 0.5692], ["Si", 0.1674, 0.6667, 0.531], ["Si", 0.3332, 0.0003, 0.53], ["Si", 0.1667, 0.1668, 0.5297], ["Si", 0.3322, 0.4999, 0.5305], ["Si", 0.5008, 0.8333, 0.5292], ["Si", 0.5005, 0.3335, 0.5292], ["Si", 0.667, 0.6666, 0.5287], ["Si", 0.8337, 0.9999, 0.5294], ["Si", 0.6662, 0.1666, 0.5287], ["Si", 0.8339, 0.5005, 0.5295], ["Si", 0.0012, 0.8339, 0.5304], ["Si", 0.0009, 0.3342, 0.5294], ["C", 0.1667, 0.5, 0.5163], ["C", 0.3333, 0.8333, 0.5163], ["C", 0.1667, 1.0, 0.5163], ["C", 0.3333, 0.3333, 0.5163], ["C", 0.5, 0.6667, 0.5163], ["C", 0.5, 0.1667, 0.5163], ["C", 0.6667, 0.5, 0.5163], ["C", 0.8333, 0.8333, 0.5163], ["C", 0.6667, 1.0, 0.5163], ["C", 0.8333, 0.3333, 0.5163], ["C", 0.0, 0.6667, 0.5163], ["C", 0.0, 0.1667, 0.5163], ["Si", 0.1667, 0.5, 0.476], ["Si", 0.3333, 0.8333, 0.476], ["Si", 0.1667, 1.0, 0.476], ["Si", 0.3333, 0.3333, 0.476], ["Si", 0.5, 0.6667, 0.476], ["Si", 0.5, 0.1667, 0.476], ["Si", 0.6667, 0.5, 0.476], ["Si", 0.8333, 0.8333, 0.476], ["Si", 0.6667, 1.0, 0.476], ["Si", 0.8333, 0.3333, 0.476], ["Si", 0.0, 0.6667, 0.476], ["Si", 0.0, 0.1667, 0.476], ["C", 0.1667, 0.6667, 0.4625], ["C", 0.3333, 0.0, 0.4625], ["C", 0.1667, 0.1667, 0.4625], ["C", 0.3333, 0.5, 0.4625], ["C", 0.5, 0.8333, 0.4625], ["C", 0.5, 0.3333, 0.4625], ["C", 0.6667, 0.6667, 0.4625], ["C", 0.8333, 0.0, 0.4625], ["C", 0.6667, 0.1667, 0.4625], ["C", 0.8333, 0.5, 0.4625], ["C", 0.0, 0.8333, 0.4625], ["C", 0.0, 0.3333, 0.4625], ["Si", 0.1667, 0.6667, 0.4224], ["Si", 0.3333, 0.0, 0.4224], ["Si", 0.1667, 0.1667, 0.4224], ["Si", 0.3333, 0.5, 0.4224], ["Si", 0.5, 0.8333, 0.4224], ["Si", 0.5, 0.3333, 0.4224], ["Si", 0.6667, 0.6667, 0.4224], ["Si", 0.8333, 0.0, 0.4224], ["Si", 0.6667, 0.1667, 0.4224], ["Si", 0.8333, 0.5, 0.4224], ["Si", 0.0, 0.8333, 0.4224], ["Si", 0.0, 0.3333, 0.4224], ["C", 1.0, 0.5, 0.4091], ["C", 0.1667, 0.8333, 0.4091], ["C", 0.0, 0.0, 0.4091], ["C", 0.1667, 0.3333, 0.4091], ["C", 0.3333, 0.6667, 0.4091], ["C", 0.3333, 0.1667, 0.4091], ["C", 0.5, 0.5, 0.4091], ["C", 0.6667, 0.8333, 0.4091], ["C", 0.5, 1.0, 0.4091], ["C", 0.6667, 0.3333, 0.4091], ["C", 0.8333, 0.6667, 0.4091], ["C", 0.8333, 0.1667, 0.4091], ["Si", 1.0, 0.5, 0.3688], ["Si", 0.1667, 0.8333, 0.3688], ["Si", 0.0, 0.0, 0.3688], ["Si", 0.1667, 0.3333, 0.3688], ["Si", 0.3333, 0.6667, 0.3688], ["Si", 0.3333, 0.1667, 0.3688], ["Si", 0.5, 0.5, 0.3688], ["Si", 0.6667, 0.8333, 0.3688], ["Si", 0.5, 1.0, 0.3688], ["Si", 0.6667, 0.3333, 0.3688], ["Si", 0.8333, 0.6667, 0.3688], ["Si", 0.8333, 0.1667, 0.3688], ["C", 0.1667, 0.6667, 0.3554], ["C", 0.3333, 0.0, 0.3554], ["C", 0.1667, 0.1667, 0.3554], ["C", 0.3333, 0.5, 0.3554], ["C", 0.5, 0.8333, 0.3554], ["C", 0.5, 0.3333, 0.3554], ["C", 0.6667, 0.6667, 0.3554], ["C", 0.8333, 0.0, 0.3554], ["C", 0.6667, 0.1667, 0.3554], ["C", 0.8333, 0.5, 0.3554], ["C", 0.0, 0.8333, 0.3554], ["C", 0.0, 0.3333, 0.3554], ["H", 0.1667, 0.6667, 0.3326], ["H", 0.3333, 0.0, 0.3326], ["H", 0.1667, 0.1667, 0.3326], ["H", 0.3333, 0.5, 0.3326], ["H", 0.5, 0.8333, 0.3326], ["H", 0.5, 0.3333, 0.3326], ["H", 0.6667, 0.6667, 0.3326], ["H", 0.8333, 0.0, 0.3326], ["H", 0.6667, 0.1667, 0.3326], ["H", 0.8333, 0.5, 0.3326], ["H", 0.0, 0.8333, 0.3326], ["H", 0.0, 0.3333, 0.3326], ["Si", 0.0038, 0.4996, 0.9991], ["Si", 0.1599, 0.8299, 0.0003], ["Si", 0.9962, 0.9976, 0.0006], ["Si", 0.1645, 0.3336, 0.0002], ["Si", 0.3333, 0.6662, 0.001], ["Si", 0.3313, 0.1668, 0.9978], ["Si", 0.4989, 0.4979, 0.0023], ["Si", 0.664, 0.8325, 0.001], ["Si", 0.4922, 0.998, 0.9986], ["Si", 0.6677, 0.3318, 0.9968], ["Si", 0.8295, 0.6658, 0.0029], ["Si", 0.8254, 0.1613, 0.9994], ["C", 0.1663, 0.6675, 0.0135], ["C", 0.3263, 0.9989, 0.0125], ["C", 0.1645, 0.1661, 0.012], ["C", 0.3322, 0.4984, 0.0143], ["C", 0.4986, 0.834, 0.013], ["C", 0.4993, 0.3301, 0.0123], ["C", 0.665, 0.6662, 0.0151], ["C", 0.8312, 0.9983, 0.0134], ["C", 0.6616, 0.1648, 0.0126], ["C", 0.8347, 0.5, 0.0117], ["C", 0.996, 0.8317, 0.0146], ["C", 0.9955, 0.33, 0.0129], ["Si", 0.1666, 0.667, 0.0535], ["Si", 0.332, 0.0001, 0.0529], ["Si", 0.1665, 0.1667, 0.053], ["Si", 0.333, 0.4994, 0.0539], ["Si", 0.4998, 0.8338, 0.0533], ["Si", 0.4997, 0.3315, 0.0529], ["Si", 0.6666, 0.6668, 0.0545], ["Si", 0.8329, 0.9997, 0.0535], ["Si", 0.6653, 0.1664, 0.0527], ["Si", 0.8337, 0.4994, 0.053], ["Si", 0.9994, 0.833, 0.0542], ["Si", 0.9988, 0.3325, 0.0531], ["C", 0.1667, 0.5, 0.0669], ["C", 0.3333, 0.8333, 0.0669], ["C", 0.1667, 1.0, 0.0669], ["C", 0.3333, 0.3333, 0.0669], ["C", 0.5, 0.6667, 0.0669], ["C", 0.5, 0.1667, 0.0669], ["C", 0.6667, 0.5, 0.0669], ["C", 0.8333, 0.8333, 0.0669], ["C", 0.6667, 1.0, 0.0669], ["C", 0.8333, 0.3333, 0.0669], ["C", 0.0, 0.6667, 0.0669], ["C", 0.0, 0.1667, 0.0669], ["Si", 0.1667, 0.5, 0.1072], ["Si", 0.3333, 0.8333, 0.1072], ["Si", 0.1667, 1.0, 0.1072], ["Si", 0.3333, 0.3333, 0.1072], ["Si", 0.5, 0.6667, 0.1072], ["Si", 0.5, 0.1667, 0.1072], ["Si", 0.6667, 0.5, 0.1072], ["Si", 0.8333, 0.8333, 0.1072], ["Si", 0.6667, 1.0, 0.1072], ["Si", 0.8333, 0.3333, 0.1072], ["Si", 0.0, 0.6667, 0.1072], ["Si", 0.0, 0.1667, 0.1072], ["C", 0.1667, 0.6667, 0.1206], ["C", 0.3333, 0.0, 0.1206], ["C", 0.1667, 0.1667, 0.1206], ["C", 0.3333, 0.5, 0.1206], ["C", 0.5, 0.8333, 0.1206], ["C", 0.5, 0.3333, 0.1206], ["C", 0.6667, 0.6667, 0.1206], ["C", 0.8333, 0.0, 0.1206], ["C", 0.6667, 0.1667, 0.1206], ["C", 0.8333, 0.5, 0.1206], ["C", 0.0, 0.8333, 0.1206], ["C", 0.0, 0.3333, 0.1206], ["Si", 0.1667, 0.6667, 0.1607], ["Si", 0.3333, 0.0, 0.1607], ["Si", 0.1667, 0.1667, 0.1607], ["Si", 0.3333, 0.5, 0.1607], ["Si", 0.5, 0.8333, 0.1607], ["Si", 0.5, 0.3333, 0.1607], ["Si", 0.6667, 0.6667, 0.1607], ["Si", 0.8333, 0.0, 0.1607], ["Si", 0.6667, 0.1667, 0.1607], ["Si", 0.8333, 0.5, 0.1607], ["Si", 0.0, 0.8333, 0.1607], ["Si", 0.0, 0.3333, 0.1607], ["C", 1.0, 0.5, 0.174], ["C", 0.1667, 0.8333, 0.174], ["C", 0.0, 0.0, 0.174], ["C", 0.1667, 0.3333, 0.174], ["C", 0.3333, 0.6667, 0.174], ["C", 0.3333, 0.1667, 0.174], ["C", 0.5, 0.5, 0.174], ["C", 0.6667, 0.8333, 0.174], ["C", 0.5, 1.0, 0.174], ["C", 0.6667, 0.3333, 0.174], ["C", 0.8333, 0.6667, 0.174], ["C", 0.8333, 0.1667, 0.174], ["Si", 1.0, 0.5, 0.2143], ["Si", 0.1667, 0.8333, 0.2143], ["Si", 0.0, 0.0, 0.2143], ["Si", 0.1667, 0.3333, 0.2143], ["Si", 0.3333, 0.6667, 0.2143], ["Si", 0.3333, 0.1667, 0.2143], ["Si", 0.5, 0.5, 0.2143], ["Si", 0.6667, 0.8333, 0.2143], ["Si", 0.5, 1.0, 0.2143], ["Si", 0.6667, 0.3333, 0.2143], ["Si", 0.8333, 0.6667, 0.2143], ["Si", 0.8333, 0.1667, 0.2143], ["C", 0.1667, 0.6667, 0.2277], ["C", 0.3333, 0.0, 0.2277], ["C", 0.1667, 0.1667, 0.2277], ["C", 0.3333, 0.5, 0.2277], ["C", 0.5, 0.8333, 0.2277], ["C", 0.5, 0.3333, 0.2277], ["C", 0.6667, 0.6667, 0.2277], ["C", 0.8333, 0.0, 0.2277], ["C", 0.6667, 0.1667, 0.2277], ["C", 0.8333, 0.5, 0.2277], ["C", 0.0, 0.8333, 0.2277], ["C", 0.0, 0.3333, 0.2277], ["H", 0.1667, 0.6667, 0.2505], ["H", 0.3333, 0.0, 0.2505], ["H", 0.1667, 0.1667, 0.2505], ["H", 0.3333, 0.5, 0.2505], ["H", 0.5, 0.8333, 0.2505], ["H", 0.5, 0.3333, 0.2505], ["H", 0.6667, 0.6667, 0.2505], ["H", 0.8333, 0.0, 0.2505], ["H", 0.6667, 0.1667, 0.2505], ["H", 0.8333, 0.5, 0.2505], ["H", 0.0, 0.8333, 0.2505], ["H", 0.0, 0.3333, 0.2505], ["O", 0.3645, 0.8313, 0.6606], ["Si", 0.6665, 0.6615, 0.6295], ["O", 0.3501, 0.0435, 0.9172], ["O", 0.9918, 0.9718, 0.9657], ["O", 0.6462, 0.2232, 0.7465], ["O", 0.5634, 0.519, 0.8724], ["O", 0.8937, 0.1486, 0.8108], ["O", 0.7816, 0.2606, 0.6616], ["O", 0.0836, 0.9774, 0.7103], ["O", 0.8873, 0.0793, 0.9193], ["O", 0.7315, 0.9178, 0.7838], ["O", 0.6267, 0.636, 0.9202], ["O", 0.6107, 0.0392, 0.8223], ["Si", 0.3236, 0.1784, 0.9283], ["O", 0.0644, 0.2723, 0.882], ["Si", 0.9876, 0.3529, 0.8668], ["O", 0.8215, 0.2343, 0.858], ["O", 0.5145, 0.9951, 0.6162], ["Si", 0.11, 0.8424, 0.7098], ["O", 0.7539, 0.1144, 0.7062], ["O", 0.1656, 0.1429, 0.917], ["Si", 0.1821, 0.5042, 0.9523], ["O", 0.8412, 0.7143, 0.8677], ["O", 0.6788, 0.3259, 0.6163], ["Si", 0.7714, 0.108, 0.6722], ["Si", 0.0067, 0.8738, 0.789], ["Si", 0.3485, 0.2026, 0.6511], ["O", 0.7327, 0.5014, 0.743], ["O", 0.5255, 0.5204, 0.616], ["O", 0.7196, 0.4563, 0.9106], ["O", 0.4891, 0.5114, 0.7074], ["Si", 0.9706, 0.8436, 0.8841], ["Si", 0.2746, 0.8573, 0.7626], ["O", 0.319, 0.7304, 0.764], ["Be", 0.1481, 0.1309, 0.7007], ["O", 0.4435, 0.3055, 0.7404], ["O", 0.2569, 0.8811, 0.7287], ["Si", 0.8821, 0.0697, 0.7808], ["O", 0.8369, 0.747, 0.7864], ["Si", 0.2522, 0.8866, 0.654], ["O", 0.3274, 0.1741, 0.9629], ["Si", 0.2022, 0.6058, 0.8931], ["O", 0.1727, 0.3572, 0.9654], ["Si", 0.164, 0.8391, 0.8391], ["O", 0.3001, 0.5752, 0.8066], ["O", 0.8701, 0.1705, 0.7556], ["Si", 0.7751, 0.1803, 0.8254], ["Si", 0.5864, 0.4779, 0.9048], ["O", 0.7166, 0.4938, 0.8337], ["Si", 0.7911, 0.2268, 0.7329], ["O", 0.0095, 0.0242, 0.779], ["Si", 0.0269, 0.1294, 0.8998], ["O", 0.4622, 0.9855, 0.9655], ["O", 0.8219, 0.6891, 0.9646], ["Si", 0.5999, 0.3472, 0.7532], ["O", 0.3184, 0.4802, 0.7523], ["O", 0.9621, 0.4632, 0.6191], ["O", 0.3935, 0.9873, 0.7839], ["O", 0.2913, 0.6152, 0.8637], ["Be", 0.483, 0.0163, 0.9344], ["O", 0.0372, 0.5054, 0.9645], ["O", 0.0686, 0.4111, 0.8359], ["O", 0.0043, 0.0185, 0.6188], ["Si", 0.5845, 0.4954, 0.6825], ["Si", 0.4947, 0.8693, 0.6387], ["O", 0.0642, 0.8887, 0.8221], ["Si", 0.3683, 0.6139, 0.7747], ["O", 0.1283, 0.859, 0.8733], ["O", 0.6607, 0.8093, 0.9659], ["O", 0.8261, 0.1807, 0.6148], ["O", 0.4376, 0.3358, 0.9156], ["O", 0.2189, 0.2769, 0.7135], ["Si", 0.4619, 0.0428, 0.8161], ["O", 0.9816, 0.9953, 0.8776], ["O", 0.9764, 0.8178, 0.9182], ["Si", 0.6924, 0.6123, 0.8502], ["O", 0.62, 0.0439, 0.9207], ["Si", 0.8403, 0.5215, 0.7172], ["O", 0.3436, 0.1998, 0.617], ["O", 0.0313, 0.5053, 0.8831], ["O", 0.1375, 0.6831, 0.8292], ["O", 0.7318, 0.4908, 0.6899], ["Si", 0.691, 0.7569, 0.7942], ["Be", 0.256, 0.9001, 0.8995], ["O", 0.6834, 0.3421, 0.963], ["O", 0.1159, 0.8118, 0.9654], ["O", 0.9301, 0.1271, 0.6633], ["O", 0.5876, 0.3833, 0.7857], ["O", 0.6626, 0.7115, 0.8279], ["Si", 0.6463, 0.3522, 0.8144], ["O", 0.8116, 0.6645, 0.6174], ["Si", 0.6489, 0.6641, 0.9531], ["O", 0.4004, 0.7139, 0.6194], ["Si", 0.8148, 0.3153, 0.6294], ["O", 0.6744, 0.8108, 0.6168], ["O", 0.3488, 0.0596, 0.6611], ["O", 0.3365, 0.9439, 0.8387], ["Si", 0.9864, 0.8304, 0.952], ["O", 0.6433, 0.6418, 0.6629], ["O", 0.1244, 0.8097, 0.6764], ["O", 0.4766, 0.3465, 0.665], ["Si", 0.0545, 0.1561, 0.6401], ["O", 0.188, 0.8537, 0.6213], ["O", 0.3205, 0.6461, 0.9665], ["Si", 0.7839, 0.1409, 0.9313], ["O", 0.808, 0.136, 0.9659], ["O", 0.1145, 0.8289, 0.7733], ["Be", 0.7559, 0.3731, 0.9324], ["O", 0.6409, 0.9571, 0.6589], ["O", 0.1314, 0.3003, 0.6195], ["Si", 0.3622, 0.3933, 0.7291], ["O", 0.7702, 0.3102, 0.808], ["O", 0.976, 0.6833, 0.7191], ["O", 0.539, 0.6637, 0.7778], ["O", 0.1847, 0.1707, 0.6618], ["O", 0.2573, 0.7649, 0.905], ["O", 0.8856, 0.3948, 0.7209], ["O", 0.8465, 0.3061, 0.9227], ["Si", 0.2041, 0.573, 0.8333], ["O", 0.5029, 0.2061, 0.8255], ["O", 0.2153, 0.5119, 0.9191], ["O", 0.5252, 0.519, 0.9679]]}, "definitions": "The barrier for holes is the channel's valence edge less the insulator's, and that for electrons is the insulator's conduction edge less the channel's. By our own rule, the glass's valence edge passes over one filled level for every 20 anions, which in oxides usually puts it 0.2 to 0.7 eV under the highest, and with nitrogen can put it further. Its conduction edge passes over up to as many empty levels that are spread over fewer than ten atoms.", "run_times": ["r²SCAN and HSE06 on the channel's crystal (8 atoms): 8 s on 16 vCPUs (Intel Xeon).", "melt, quench and vibrations of the glass with PET-MAD, 6 runs (116 atoms): 2,391 to 2,605 s each on 4 vCPUs (AMD EPYC).", "r²SCAN relaxation of the glass in the DFT code, 6 runs (116 atoms): 122 to 390 s each on 16 vCPUs (AMD EPYC, Intel Xeon).", "levels of the glass in the DFT code, once with HSE06 and twice with dielectric-dependent PBE0, 6 runs (116 atoms): 245 to 318 s each on 16 vCPUs (AMD EPYC, Intel Xeon).", "melt and quench of the insulator on the channel with PET-MAD, 10 runs (290 atoms): 1,322 to 1,901 s each on 16 vCPUs (AMD EPYC).", "r²SCAN relaxation of the stack in the DFT code, 10 runs (386 atoms): 154 to 470 s each on 16 vCPUs (Intel Xeon)."]}